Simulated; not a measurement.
{"formula": "Li7NpO6", "space_group": "R3", "property": "magnetic ground state among collinear orders", "method": {"name": "r²SCAN", "program": "dft", "known_error": "On compounds of Ce, Yb and the actinides in our tests, it told rightly whether a magnet has a net moment or is an antiferromagnet in 29 of 41, and gave moments to 30 of 43 that have no magnetic order."}, "notes": ["The moments are spins alone, and a site's is that within a sphere whose radius is about 0.4 of its atom's shortest bond.", "A label such as O1 counts that element's sites, in the structure's order.", "The values with spin–orbit coupling rest on a further run, with no atom moved and the spins started along c. All the others leave it out. A small change in an actinide's spin doesn't show that the coupling matters little.", "A partly filled 5f shell has several states in r²SCAN, and a calculation can end in one that is up to 0.1 eV per atom above the lowest, with another gap and another ranking of the magnetic orders.", "The moments on neptunium are the spins alone, without the orbital moment, which opposes the spin and is usually as large or larger. The real moments on neptunium, and their order, may be quite different, or they may vanish.", "r²SCAN puts the filled 5f levels of neptunium too high and the empty ones too low, so the real gap may be much wider than r²SCAN's, as it was by 1.5 to 2 eV in our tests of three dioxides.", "With spin–orbit coupling a gap in r²SCAN is usually too narrow, so it needn't be nearer the real one than the gap without."], "caution": "Some of these results are doubtful; see the notes after them.", "values": {"magnetic_order": "ferromagnetic", "kind_of_order_is_decided_in_this_method": false, "net_moment_μB_per_formula_unit": 2.0, "magnetisation_T": 0.17, "site_moments_μB": {"Np": 1.82, "O1": -0.03, "O2": -0.03}, "with_spin_orbit": {"sizes_of_spin_moments_μB": {"Np": 1.72}, "net_spin_moment_μB_per_formula_unit": 1.92}, "without_it_on_the_same_k_points": {"sizes_of_spin_moments_μB": {"Np": 1.82}, "net_spin_moment_μB_per_formula_unit": 2.0}, "list_of_orders": [{"order": "parallel spins", "energy_meV_per_magnetic_atom": 0}, {"order": "spins opposed in none of the Np–Np pairs at 5.61 Å and all at 6.10 Å", "energy_meV_per_magnetic_atom": 0.3}, {"order": "spins opposed in 2/3 of the Np–Np pairs at 5.61 Å and 1/3 at 6.10 Å", "energy_meV_per_magnetic_atom": 0.3}, {"order": "spins opposed in 2/3 of the Np–Np pairs at 5.61 Å and 2/3 at 6.10 Å", "energy_meV_per_magnetic_atom": 0.3}]}, "structure": {"cell": {"a": 5.611, "c": 15.504}, "sites": [["Li", "3a", 0, 0, 0], ["Li", "9b", 0.0032, 0.3867, 0.4728], ["Li", "9b", 0.0133, 0.7258, 0.5669], ["Np", "3a", 0, 0, 0.3548], ["O", "9b", 0.0433, 0.6774, 0.1077], ["O", "9b", 0.0461, 0.3429, 0.9353]], "relaxed_in": "r²SCAN", "starting_structure": "a calculated one from the Alexandria database"}, "ground_state": {"method": "r²SCAN", "program": "dft", "energy_above_hull_meV_per_atom": 35}, "notes_on_the_results": {"notes": ["By their coarse meshes of k-points, the list's energies can be several meV off.", "The lowest orders that were compared lie within 1 meV per magnetic atom of each other, so in this method the crystal would order only below about 10 K, if at all, unless other pairs of spins couple more strongly.", "The magnetic order is undecided, since the lowest states are too close to rank with confidence. One of them has opposed spins and no net moment, and the values are for another.", "This is the lowest state found from five collinear starts. The list's distances and energies, per Np, are from rougher runs with fewer k-points, on the structure relaxed from parallel spins. With the full k-points, and relaxed only where that promised a gain, the best other state lies 0.2 meV per Np higher. The list leaves out the state without moments, which lies at +596.", "A run with spin–orbit coupling can settle in several states, so it was started both afresh and from the saved density of a run without the coupling. The start from the density gives the values with the coupling, since it ended 233 meV per Np atom below the fresh start, which had a gap of 0.14 eV. These starts can't rule out a still lower state. Each run that read the density was on the DFT code, and its time includes a repeat of the run that saved it."]}}